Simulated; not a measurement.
{"series": "The Cu adatom on CuAl (space group C2/m)", "what_changes": "the face", "about": "These values are gathered from the members' own records, and the series may have further members that aren't given here. A pair of members is compared in the methods that have both. The methods disagree on it if two put it in opposite orders, each by more than any stated margin, and it's otherwise too close to tell if one is within that margin. Signs are counted likewise. A percentage is null where the mean size is within the margin. Agreement between methods doesn't show that they're right.", "quantities": [{"quantity": "its migration barrier in the easiest direction, in eV", "methods_and_checks": ["Plane-wave DFT, on the structures of each member's meta-GGA, which began from a learned potential's search. PBEsol and RPBE are single points. A migration barrier is the highest saddle of the lowest route found on which the defect advances without end, over the lowest form that has the same atoms, which needn't lie on that route. The faces are bare and relaxed, and are ideal cuts unless a note says otherwise. A plane's energy here is the mean of an ideal cut's two sides, so a single face of another plane can be lower. This method missed its lab check. The main method differed from 11 measured barriers of a metal's own adatom, on faces of Al, Cu, Ir, Rh and W, by 22% on average (9 too high), and gave no value for 1 more. Our limit for passing is 20%. Vacancies, formation energies and compounds' faces are unchecked."], "members": [{"member": "(001)", "note": "Its cell has 90 sites. From the route's own lowest form its barrier is 0.52 eV in r²SCAN. On the potential it also had a lower form that was too wide, deep or tangled to be followed.", "r²SCAN": 0.73, "PBEsol": 0.78, "RPBE": 0.45}, {"member": "(100)", "note": "Its cell has 76 sites. On the potential it also had a lower form that was too wide, deep or tangled to be followed. In r²SCAN the Cu vacancy on (100) forms for under 0.15 eV, so in equilibrium this face wouldn't stay as it was cut.", "r²SCAN": 0.21, "PBEsol": 0.26, "RPBE": 0.18}, {"member": "(11-1)", "note": "Its cell has 81 sites. Its face's top atoms have shifted, to a form that DFT puts under the ideal cut. We chose this cut among ideal ones. In r²SCAN the Al adatom on (11-1) forms for under 0.15 eV, so in equilibrium this face wouldn't stay in this form. In r²SCAN the Cu vacancy on (11-1) forms for under 0.15 eV, so in equilibrium this face wouldn't stay in this form.", "r²SCAN": 1.01, "PBEsol": 1.02, "RPBE": 0.85}, {"member": "(11-1), in a rearranged cut", "note": "Its cell has 78 sites. In r²SCAN the Cu adatom on (11-1) rests at 0 K as Cu on Al's site and Al adatom, which is 0.13 eV lower, and its barrier counts from there. From the route's own lowest form its barrier is 0.53 eV in r²SCAN. Its face's top atoms have shifted, to a form that DFT puts under the ideal cut. On the potential it also had a lower form that was too wide, deep or tangled to be followed. In r²SCAN the Al adatom on (11-1) forms for under 0.15 eV, so in equilibrium this face wouldn't stay in this form. In r²SCAN the Cu vacancy on (11-1) forms for under 0.15 eV, so in equilibrium this face wouldn't stay in this form.", "r²SCAN": 0.67, "PBEsol": 0.68, "RPBE": 0.49}, {"member": "(110)", "note": "Its cell has 72 sites. In r²SCAN the Cu adatom on (110) rests at 0 K as Cu on Al's site and Al adatom, which is 0.15 eV lower, and its barrier counts from there. In r²SCAN the Al adatom on (110) forms for under 0.15 eV, so in equilibrium this face wouldn't stay as it was cut. In r²SCAN the Cu vacancy on (110) forms for under 0.15 eV, so in equilibrium this face wouldn't stay as it was cut.", "r²SCAN": 0.77, "PBEsol": 0.72, "RPBE": 0.6}, {"member": "(20-1)", "note": "Its cell has 80 sites. On the potential it also had a lower form that was too wide, deep or tangled to be followed. We chose this cut among ideal ones. In r²SCAN the Al adatom on (20-1) forms for under 0.15 eV, so in equilibrium this face wouldn't stay as it was cut. In r²SCAN the Cu vacancy on (20-1) forms for under 0.15 eV, so in equilibrium this face wouldn't stay as it was cut.", "r²SCAN": 1.08, "PBEsol": 1.08, "RPBE": 0.89}, {"member": "(20-1), in a rearranged cut", "note": "Its cell has 75 sites. Its face's top atoms have shifted, to a form that DFT puts under the ideal cut. In r²SCAN the Cu vacancy on (20-1) forms for under 0.15 eV, so in equilibrium this face wouldn't stay in this form.", "r²SCAN": 0.55, "PBEsol": 0.53, "RPBE": 0.47}], "agreement": {"margin": 0.05, "all methods": {"on_each_member's_sign": {"agree": 7, "disagree": 0}, "on_each_pair's_order": {"agree": 15, "disagree": 1, "too_close_to_tell": 5}}, "PBEsol against r²SCAN": {"on_each_member's_sign": {"agree": 7, "disagree": 0}, "on_each_pair's_order": {"agree": 19, "disagree": 0, "too_close_to_tell": 2}, "mean_difference": 0.00714, "mean_absolute_difference_as_percent_of_the_mean_size": 3.8, "mean_absolute_difference_in_changes_between_members_as_percent_of_their_mean_size": 12.4}, "RPBE against r²SCAN": {"on_each_member's_sign": {"agree": 7, "disagree": 0}, "on_each_pair's_order": {"agree": 16, "disagree": 0, "too_close_to_tell": 5}, "mean_difference": -0.156, "mean_absolute_difference_as_percent_of_the_mean_size": 21.7, "mean_absolute_difference_in_changes_between_members_as_percent_of_their_mean_size": 27.3}}}, {"quantity": "its activation energy in the easiest direction, with its effective formation from the bulk at the exact composition, in eV", "methods_and_checks": ["Plane-wave DFT, on the structures of each member's meta-GGA, which began from a learned potential's search. PBEsol and RPBE are single points. A migration barrier is the highest saddle of the lowest route found on which the defect advances without end, over the lowest form that has the same atoms, which needn't lie on that route. The faces are bare and relaxed, and are ideal cuts unless a note says otherwise. A plane's energy here is the mean of an ideal cut's two sides, so a single face of another plane can be lower. This method missed its lab check. The main method differed from 11 measured barriers of a metal's own adatom, on faces of Al, Cu, Ir, Rh and W, by 22% on average (9 too high), and gave no value for 1 more. Our limit for passing is 20%. Vacancies, formation energies and compounds' faces are unchecked."], "members": [{"member": "(001)", "note": "Its cell has 90 sites. From the route's own lowest form its barrier is 0.52 eV in r²SCAN. On the potential it also had a lower form that was too wide, deep or tangled to be followed.", "r²SCAN": 1.67, "PBEsol": 1.66, "RPBE": 1.28}, {"member": "(100)", "note": "Its cell has 76 sites. On the potential it also had a lower form that was too wide, deep or tangled to be followed. In r²SCAN the Cu vacancy on (100) forms for under 0.15 eV, so in equilibrium this face wouldn't stay as it was cut.", "r²SCAN": 1.06, "PBEsol": 1.08, "RPBE": 0.86}, {"member": "(11-1)", "note": "Its cell has 81 sites. Its face's top atoms have shifted, to a form that DFT puts under the ideal cut. We chose this cut among ideal ones. In r²SCAN the Al adatom on (11-1) forms for under 0.15 eV, so in equilibrium this face wouldn't stay in this form. In r²SCAN the Cu vacancy on (11-1) forms for under 0.15 eV, so in equilibrium this face wouldn't stay in this form.", "r²SCAN": 1.41, "PBEsol": 1.45, "RPBE": 1.13}, {"member": "(11-1), in a rearranged cut", "note": "Its cell has 78 sites. In r²SCAN the Cu adatom on (11-1) rests at 0 K as Cu on Al's site and Al adatom, which is 0.13 eV lower, and its barrier counts from there. From the route's own lowest form its barrier is 0.53 eV in r²SCAN. Its face's top atoms have shifted, to a form that DFT puts under the ideal cut. On the potential it also had a lower form that was too wide, deep or tangled to be followed. In r²SCAN the Al adatom on (11-1) forms for under 0.15 eV, so in equilibrium this face wouldn't stay in this form. In r²SCAN the Cu vacancy on (11-1) forms for under 0.15 eV, so in equilibrium this face wouldn't stay in this form.", "r²SCAN": 1.17, "PBEsol": 1.16, "RPBE": 0.94}, {"member": "(110)", "note": "Its cell has 72 sites. In r²SCAN the Cu adatom on (110) rests at 0 K as Cu on Al's site and Al adatom, which is 0.15 eV lower, and its barrier counts from there. In r²SCAN the Al adatom on (110) forms for under 0.15 eV, so in equilibrium this face wouldn't stay as it was cut. In r²SCAN the Cu vacancy on (110) forms for under 0.15 eV, so in equilibrium this face wouldn't stay as it was cut.", "r²SCAN": 1.01, "PBEsol": 0.94, "RPBE": 0.84}, {"member": "(20-1)", "note": "Its cell has 80 sites. On the potential it also had a lower form that was too wide, deep or tangled to be followed. We chose this cut among ideal ones. In r²SCAN the Al adatom on (20-1) forms for under 0.15 eV, so in equilibrium this face wouldn't stay as it was cut. In r²SCAN the Cu vacancy on (20-1) forms for under 0.15 eV, so in equilibrium this face wouldn't stay as it was cut.", "r²SCAN": 1.27, "PBEsol": 1.31}, {"member": "(20-1), in a rearranged cut", "note": "Its cell has 75 sites. Its face's top atoms have shifted, to a form that DFT puts under the ideal cut. In r²SCAN the Cu vacancy on (20-1) forms for under 0.15 eV, so in equilibrium this face wouldn't stay in this form.", "r²SCAN": 1.31, "PBEsol": 1.3, "RPBE": 0.99}], "agreement": {"margin": 0.05, "all methods": {"on_each_member's_sign": {"agree": 7, "disagree": 0}, "on_each_pair's_order": {"agree": 18, "disagree": 0, "too_close_to_tell": 3}}, "PBEsol against r²SCAN": {"on_each_member's_sign": {"agree": 7, "disagree": 0}, "on_each_pair's_order": {"agree": 19, "disagree": 0, "too_close_to_tell": 2}, "mean_difference": 0.0, "mean_absolute_difference_as_percent_of_the_mean_size": 2.2, "mean_absolute_difference_in_changes_between_members_as_percent_of_their_mean_size": 16.3}, "RPBE against r²SCAN": {"on_each_member's_sign": {"agree": 6, "disagree": 0}, "on_each_pair's_order": {"agree": 13, "disagree": 0, "too_close_to_tell": 2}, "mean_difference": -0.265, "mean_absolute_difference_as_percent_of_the_mean_size": 20.8, "mean_absolute_difference_in_changes_between_members_as_percent_of_their_mean_size": 33.6}}}]}